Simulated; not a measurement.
{"material": "Lu on AlGaAs₂(110)", "family": "semiconductors under one contact", "design": {"semiconductor": "AlGaAs2", "face": "(110)", "contact": "Lu"}, "name": "Lu on AlGaAs₂(110)", "semiconductor": "AlGaAs2", "semiconductor_face": "(110)", "contact": "Lu", "contact_structure": "hcp", "contact_space_group": "P6_3/mmc", "spin": "none, so any magnetic order is left out", "terminating_element": null, "segregated_element": null, "method": "Periodic cells of alternating semiconductor and contact, each with two interfaces and its own orientation of the contact, which takes the strain. The learned potential PET-MAD chose each cell's endings and arrangement. Our DFT code then relaxed all but the semiconductor's middle in r²SCAN (PAW, 480 eV). A barrier joins r²SCAN's Fermi level to the bulk's HSE06 band edges through the electrostatic potential in that middle, with spin–orbit coupling in the valence edge. It and the interface energy are means of the cell's two interfaces. The interface energy is against the bulk semiconductor and the strained contact, whose strain energy is the learned potential's, at the chemical potentials given, which are in the middle of any range that is left free, and against the pure element for any added atoms. That with no reservoir has each cell at the potentials that favour it least, of those that the two crystals allow with the difference between the two mixed elements held as given. A relaxation has settled once its forces are under 0.12 eV/Å and the next step promises under 0.03 eV, or once they are under 0.35 eV/Å and two steps have gained under 0.03 eV.", "check_against_measurements": {"summary": "The calculated electron barriers were compared with 84 published values, for cleanly laid metals and a few silicides on 16 semiconductors, and their difference between two semiconductors under one contact was 0.42 eV off (root mean square), or 0.38 eV without two partly finished cases. Diamond, SiC, GaN and ZnO were then set aside, as their barriers had been 0.6 to 1.2 eV off in separate checks of changing the contact, and on the other eleven it was 0.30 eV off, against 0.58 eV for predicting none, with barriers that were 0.16 eV too low on average, and nearly 0.4 eV on ZnS, ZnTe and CdTe. The difference between two contacts on one III–V crystal was worse than predicting none, and so was that between two nitrides or other such compounds on Si or Ge. On Ge, counting a later comparison, six of the seven contacts that were calculated under 0.35 eV measure 0.49 to 0.60. The ordered alloys, InAs, GaSb, AlSb, AlP, BP, BAs, BeTe, CdSe, the polar faces of CdS, compound contacts on any of these but Si and Ge, hole barriers, interface energies and the effect of changing the face are unchecked.", "properties": {"electron barrier": {"bar": "missed, with an error in a change of 0.42 eV, against a bar of 0.40 and 1.50 for predicting no change, once two partly finished cases are counted", "least_change_taken_as_resolved": "0.45 eV"}}, "failed": {"a barrier's change between two contacts on one III–V crystal": "an error in a change of 0.22 eV, against a bar of 0.40 and 0.17 for predicting no change", "a barrier's change between two nitrides or other such compounds on Si or Ge": "an error in a change of 0.36 eV, against a bar of 0.40 and 0.26 for predicting no change"}}, "known_limit": "Where our DFT code holds a lanthanide's 4f shell in the core, it uses pslibrary's PAW files with an added f projector. That projector was set by agreement with VASP, so a repeat in VASP isn't wholly independent.", "notes": ["arsenic's chemical potential is against its layers as r²SCAN relaxed them, which lie much further apart than in grey arsenic", "the 4f electrons of Lu are held in the core, as for a trivalent atom", "every interface is clean and at 0 K; the search lets the outer 3 to 4 Å of each crystal mix, which for a reactive metal can take up most or all of the contact, as that may be only 11 Å thick", "the search is short and can miss the lowest arrangement, and the barriers have no image lowering or band bending", "the k-mesh is shifted to leave out the zone's centre, so states at a band's very edge aren't sampled; a negative barrier means that the Fermi level lies in the band, and its size is rough", "VASP supplied the band edges' small steps from the k-mesh to the true extrema, and the spin–orbit shift", "the two mixed elements' chemical potentials differ as the energies of formation of AlAs and GaAs do, or as nearly as the contact allows", "AlGaAs₂ is an ordered crystal, which stands for the alloy with equal parts", "a parent compound's calculated gap is 0.2 to 0.4 eV too narrow, so this crystal's is probably narrower than the real alloy's"], "caution": "Some of these results are doubtful; see the notes after them.", "electron_barrier_eV": 0.64, "hole_barrier_eV": 1.09, "hse06_band_gap_eV": 1.74, "interface_energy_J_per_m2": -2.27, "interface_energy_with_no_reservoir_J_per_m2": -2.17, "values_are": "means over the cells", "cells_without_a_result": 0, "barrier_standard_error_eV": 0.11, "barrier_standard_error_is": "from the difference between a cell's two interfaces", "chemical_potentials_against_the_elements_eV": {"Al": -0.79, "Ga": -0.45, "As": -0.45, "Lu": 0.0}, "cells": [{"contact_face": "(10-10)", "contact_strains_percent": [3.6, -4.9], "area_angstrom2": 113.8, "formula": "Al34As76Ga38Lu61", "electron_barrier_eV": 0.77, "hole_barrier_eV": 0.97, "interface_energy_J_per_m2": -2.45, "rough_electron_barriers_at_the_semiconductors_upper_and_lower_faces_from_the_field_in_its_middle_eV": [0.57, 0.97], "k_mesh": [6, 2, 1], "largest_force_eV_per_angstrom": 0.079, "relaxation_settled": true, "thickest_mixed_layer_angstrom": 7.3, "contact_atoms": 61, "contact_atoms_over_3.6_angstrom_from_the_semiconductors": 11, "structure_from_the_learned_potential": {"lattice_angstrom": [[0.0, 5.667, 0.0], [-20.073, 0.0, 0.0], [-1.52, -1.475, 43.776]], "species": ["As", "Ga", "Ga", "Lu", "As", "Lu", "Ga", "Lu", "Lu", "Lu", "Ga", "Lu", "Lu", "Lu", "Lu", "Lu", "As", "As", "As", "Lu", "As", "Al", "Lu", "Lu", "Lu", "As", "As", "Lu", "Ga", "Lu", "As", "Lu", "As", "Al", "Al", "As", "Al", "Lu", "Al", "As", "As", "As", "As", "Ga", "Ga", "As", "As", "Ga", "Ga", "Ga", "Al", "Al", "Al", "Al", "Al", "As", "As", "As", "As", "As", "Ga", "As", "Ga", "As", "Ga", "As", "Ga", "As", "Ga", "As", "Al", "Al", "Al", "Al", "Al", "As", "As", "As", "As", "As", "Ga", "As", "Ga", "As", "Ga", "As", "Ga", "As", "Ga", "As", "Al", "Al", "Al", "Al", "Al", "As", "As", "As", "As", "As", "Ga", "As", "Ga", "As", "Ga", "As", "Ga", "As", "Ga", "As", "Al", "Al", "Al", "Al", "Al", "As", "As", "As", "As", "As", "Ga", "As", "Ga", "As", "Ga", "As", "Ga", "As", "Ga", "As", "As", "As", "As", "As", "As", "Al", "Al", "Al", "Al", "Al", "Ga", "Ga", "Ga", "Ga", "Ga", "As", "As", "As", "As", "As", "Al", "As", "As", "As", "Lu", "As", "Lu", "As", "Lu", "Lu", "Lu", "Lu", "Lu", "Lu", "As", "Al", "Al", "Lu", "As", "Ga", "As", "Al", "As", "Lu", "Lu", "Lu", "Lu", "Ga", "Ga", "Lu", "Lu", "Lu", "Lu", "Lu", "Lu", "Lu", "Lu", "Lu", "Lu", "Lu", "Lu", "Lu", "Lu", "Lu", "Lu", "Lu", "Lu", "Lu", "Lu", "Lu", "Lu", "Lu", "Lu", "Lu", "Lu", "Lu", "Lu", "Lu", "Lu"], "cartesian_positions_angstrom": [[-2.829, 3.394, -19.175], [-17.185, 4.218, -18.911], [-7.894, 5.064, -18.401], [-14.298, 3.865, -18.605], [-11.954, 5.525, -18.424], [0.176, 3.305, -18.525], [-4.766, 1.802, -18.124], [-11.32, 2.796, -17.945], [-4.982, 4.678, -17.776], [-7.7, 2.346, -17.845], [-15.854, 0.192, -17.292], [-18.732, 0.431, -16.918], [-2.065, 1.768, -16.869], [-9.943, 5.825, -16.59], [-16.369, 2.9, -16.328], [-13.323, 5.695, -15.917], [-1.086, 4.786, -16.489], [-13.55, 2.852, -15.856], [-4.996, 4.813, -15.081], [-5.171, 1.944, -15.056], [-8.072, 1.792, -15.138], [-16.556, 5.4, -14.68], [-19.646, 3.209, -14.779], [-7.612, 4.581, -14.827], [-10.932, 2.992, -14.614], [-2.306, 2.08, -14.153], [-17.335, 1.92, -13.915], [-2.482, 5.001, -14.078], [-11.15, 5.869, -13.966], [-14.484, 2.049, -13.163], [-15.086, 4.853, -12.546], [-8.429, 1.555, -12.429], [-0.126, 4.451, -12.275], [-12.46, 4.428, -12.325], [-5.85, 3.002, -12.207], [-8.081, 4.347, -12.115], [-11.606, 1.812, -12.007], [-17.595, 3.659, -11.838], [-1.975, 2.84, -11.816], [-3.887, 4.332, -11.8], [-17.968, 1.433, -10.184], [-13.933, 1.632, -10.232], [-6.118, 1.484, -10.104], [-15.841, 5.77, -10.098], [-20.023, 5.686, -10.069], [-10.122, 1.366, -10.027], [-1.972, 1.382, -9.918], [-12.16, 5.462, -10.059], [-8.052, 5.555, -9.951], [-4.069, 5.736, -9.904], [-18.018, 2.757, -8.075], [-14.053, 2.814, -8.062], [-6.037, 2.815, -8.031], [-1.974, 2.883, -7.989], [-10.097, 2.811, -8.032], [-16.036, 4.25, -8.12], [-20.002, 4.232, -8.069], [-8.065, 4.185, -7.984], [-12.077, 4.227, -7.981], [-4.037, 4.24, -7.983], [-16.059, 0.0, -6.022], [-18.066, 1.422, -6.022], [-12.044, 0.0, -6.022], [-14.051, 1.422, -6.022], [-8.029, 0.0, -6.022], [-10.037, 1.422, -6.022], [-4.015, 0.0, -6.022], [-6.022, 1.422, -6.022], [0.0, 0.0, -6.022], [-2.007, 1.422, -6.022], [-18.066, 2.833, -4.015], [-14.051, 2.833, -4.015], [-10.037, 2.833, -4.015], [-6.022, 2.833, -4.015], [-2.007, 2.833, -4.015], [-16.059, 4.245, -4.015], [-12.044, 4.245, -4.015], [-8.029, 4.245, -4.015], [-4.015, 4.245, -4.015], [0.0, 4.245, -4.015], [-16.059, 0.0, -2.007], [-18.066, 1.422, -2.007], [-12.044, 0.0, -2.007], [-14.051, 1.422, -2.007], [-8.029, 0.0, -2.007], [-10.037, 1.422, -2.007], [-4.015, 0.0, -2.007], [-6.022, 1.422, -2.007], [0.0, 0.0, -2.007], [-2.007, 1.422, -2.007], [-18.066, 2.833, 0.0], [-14.051, 2.833, 0.0], [-10.037, 2.833, 0.0], [-6.022, 2.833, 0.0], [-2.007, 2.833, 0.0], [-16.059, 4.245, 0.0], [-12.044, 4.245, 0.0], [-8.029, 4.245, 0.0], [-4.015, 4.245, 0.0], [0.0, 4.245, 0.0], [-16.059, 0.0, 2.007], [-18.066, 1.422, 2.007], [-12.044, 0.0, 2.007], [-14.051, 1.422, 2.007], [-8.029, 0.0, 2.007], [-10.037, 1.422, 2.007], [-4.015, 0.0, 2.007], [-6.022, 1.422, 2.007], [0.0, 0.0, 2.007], [-2.007, 1.422, 2.007], [-18.066, 2.833, 4.015], [-14.051, 2.833, 4.015], [-10.037, 2.833, 4.015], [-6.022, 2.833, 4.015], [-2.007, 2.833, 4.015], [-16.059, 4.245, 4.015], [-12.044, 4.245, 4.015], [-8.029, 4.245, 4.015], [-4.015, 4.245, 4.015], [0.0, 4.245, 4.015], [-16.059, 0.0, 6.022], [-18.066, 1.422, 6.022], [-12.044, 0.0, 6.022], [-14.051, 1.422, 6.022], [-8.029, 0.0, 6.022], [-10.037, 1.422, 6.022], [-4.015, 0.0, 6.022], [-6.022, 1.422, 6.022], [0.0, 0.0, 6.022], [-2.007, 1.422, 6.022], [-16.081, 4.168, 7.938], [-0.014, 4.161, 7.969], [-8.039, 4.226, 7.992], [-4.006, 4.194, 8.021], [-12.033, 4.316, 8.148], [-14.026, 2.859, 8.012], [-18.074, 2.764, 8.055], [-6.026, 2.813, 8.033], [-10.062, 2.832, 8.074], [-2.014, 2.756, 8.073], [-16.017, 5.593, 9.84], [-8.215, 5.698, 9.899], [-20.066, 5.554, 9.902], [-3.848, 5.572, 10.0], [-12.056, 0.325, 10.053], [-5.996, 1.305, 10.042], [-18.051, 1.426, 10.094], [-14.148, 1.573, 10.046], [-1.987, 1.472, 10.171], [-10.011, 1.674, 10.26], [-6.072, 3.246, 11.491], [-8.116, 4.316, 12.006], [-15.903, 4.531, 12.098], [-0.061, 4.441, 12.114], [-15.944, 1.743, 12.196], [-4.064, 4.342, 12.233], [-20.041, 1.661, 12.231], [-12.22, 5.718, 12.647], [-8.023, 1.33, 12.81], [-4.157, 1.456, 12.803], [-10.518, 3.71, 13.316], [-18.005, 4.548, 13.864], [-14.105, 4.49, 14.186], [-1.974, 4.395, 14.068], [-18.02, 1.687, 14.087], [-10.708, 1.035, 14.342], [-13.476, 1.707, 14.232], [-6.274, 4.129, 14.386], [-1.837, 1.522, 14.278], [-5.953, 1.275, 15.075], [-8.947, 5.174, 15.254], [-11.846, 2.89, 15.967], [-16.196, 4.46, 15.917], [-8.896, 2.448, 16.161], [-16.094, 1.651, 16.053], [-19.85, 2.143, 16.127], [-3.351, 2.24, 16.417], [-6.261, 2.681, 17.177], [-13.478, 1.366, 17.149], [-11.007, 5.417, 17.251], [-4.584, 5.057, 17.427], [-14.205, 4.347, 17.701], [-1.351, 4.983, 17.398], [-7.599, 5.382, 17.682], [-18.211, 4.965, 17.603], [-11.403, 2.468, 19.171], [-14.799, 1.967, 19.613], [-18.119, 2.127, 19.242], [-1.327, 2.114, 19.207], [-4.716, 2.105, 19.521], [-8.043, 2.37, 19.596], [-12.934, 5.133, 20.614], [-16.441, 5.023, 20.469], [-19.708, 4.957, 20.547], [-2.922, 4.872, 20.41], [-6.2, 4.982, 20.673], [-9.654, 5.179, 20.471], [-13.27, 2.368, 22.601], [-16.699, 2.384, 22.221], [-19.845, 2.113, 22.269], [-2.936, 1.944, 22.227], [-6.4, 2.045, 22.603], [-9.864, 2.233, 22.539], [-14.911, 5.299, 23.358], [-18.171, 5.498, 23.948], [-1.225, 4.754, 23.42], [-4.507, 4.758, 23.598], [-7.979, 4.94, 23.358], [-11.375, 5.033, 23.633]]}, "structure_relaxed_in_r2scan": {"lattice_angstrom": [[0.0, 5.667, 0.0], [-20.073, 0.0, 0.0], [-1.622, -1.554, 44.112]], "species": ["As", "Ga", "Ga", "Lu", "As", "Lu", "Ga", "Lu", "Lu", "Lu", "Ga", "Lu", "Lu", "Lu", "Lu", "Lu", "As", "As", "As", "Lu", "As", "Al", "Lu", "Lu", "Lu", "As", "As", "Lu", "Ga", "Lu", "As", "Lu", "As", "Al", "Al", "As", "Al", "Lu", "Al", "As", "As", "As", "As", "Ga", "Ga", "As", "As", "Ga", "Ga", "Ga", "Al", "Al", "Al", "Al", "Al", "As", "As", "As", "As", "As", "Ga", "As", "Ga", "As", "Ga", "As", "Ga", "As", "Ga", "As", "Al", "Al", "Al", "Al", "Al", "As", "As", "As", "As", "As", "Ga", "As", "Ga", "As", "Ga", "As", "Ga", "As", "Ga", "As", "Al", "Al", "Al", "Al", "Al", "As", "As", "As", "As", "As", "Ga", "As", "Ga", "As", "Ga", "As", "Ga", "As", "Ga", "As", "Al", "Al", "Al", "Al", "Al", "As", "As", "As", "As", "As", "Ga", "As", "Ga", "As", "Ga", "As", "Ga", "As", "Ga", "As", "As", "As", "As", "As", "As", "Al", "Al", "Al", "Al", "Al", "Ga", "Ga", "Ga", "Ga", "Ga", "As", "As", "As", "As", "As", "Al", "As", "As", "As", "Lu", "As", "Lu", "As", "Lu", "Lu", "Lu", "Lu", "Lu", "Lu", "As", "Al", "Al", "Lu", "As", "Ga", "As", "Al", "As", "Lu", "Lu", "Lu", "Lu", "Ga", "Ga", "Lu", "Lu", "Lu", "Lu", "Lu", "Lu", "Lu", "Lu", "Lu", "Lu", "Lu", "Lu", "Lu", "Lu", "Lu", "Lu", "Lu", "Lu", "Lu", "Lu", "Lu", "Lu", "Lu", "Lu", "Lu", "Lu", "Lu", "Lu", "Lu", "Lu"], "cartesian_positions_angstrom": [[-2.86, 3.612, -19.256], [-17.242, 3.887, -18.831], [-7.793, 5.032, -18.722], [-14.386, 3.678, -18.655], [-12.006, 5.293, -18.375], [-0.018, 3.48, -18.652], [-4.853, 1.825, -18.109], [-11.431, 2.526, -17.916], [-5.064, 4.677, -17.807], [-7.85, 2.356, -17.823], [-15.867, 0.027, -17.249], [-18.715, 0.65, -17.142], [-2.114, 1.916, -16.894], [-9.802, 5.5, -16.776], [-16.234, 2.806, -16.186], [-13.318, 5.358, -15.723], [-0.974, 4.928, -16.454], [-13.409, 2.505, -15.843], [-4.976, 4.803, -15.091], [-5.15, 1.922, -15.053], [-7.996, 1.635, -15.136], [-16.784, 5.359, -14.774], [-19.534, 3.317, -14.772], [-7.599, 4.47, -14.671], [-10.71, 2.743, -14.7], [-2.245, 2.128, -14.156], [-17.322, 1.846, -13.843], [-2.406, 5.044, -14.074], [-10.785, 5.566, -14.101], [-14.51, 1.919, -13.054], [-14.812, 4.714, -13.178], [-8.267, 1.488, -12.358], [-0.082, 4.488, -12.27], [-12.3, 4.29, -12.448], [-5.779, 3.06, -12.204], [-8.039, 4.294, -11.998], [-11.457, 1.559, -12.192], [-17.431, 3.856, -11.955], [-1.946, 2.913, -11.796], [-3.848, 4.41, -11.794], [-17.998, 1.65, -10.158], [-14.081, 1.504, -10.221], [-6.108, 1.488, -10.101], [-16.079, 5.661, -10.127], [-19.96, 5.813, -10.087], [-10.124, 1.333, -10.058], [-1.964, 1.424, -9.915], [-12.241, 5.449, -10.159], [-8.062, 5.563, -9.873], [-4.04, 5.777, -9.885], [-18.033, 2.836, -8.03], [-14.104, 2.79, -8.098], [-6.038, 2.823, -8.036], [-1.953, 2.916, -7.99], [-10.137, 2.802, -8.07], [-16.052, 4.278, -8.021], [-20.012, 4.312, -8.075], [-8.079, 4.164, -7.947], [-12.11, 4.228, -8.027], [-4.035, 4.251, -7.98], [-16.059, 0.0, -6.022], [-18.066, 1.422, -6.022], [-12.044, 0.0, -6.022], [-14.051, 1.422, -6.022], [-8.029, 0.0, -6.022], [-10.037, 1.422, -6.022], [-4.015, 0.0, -6.022], [-6.022, 1.422, -6.022], [0.0, 0.0, -6.022], [-2.007, 1.422, -6.022], [-18.066, 2.833, -4.015], [-14.051, 2.833, -4.015], [-10.037, 2.833, -4.015], [-6.022, 2.833, -4.015], [-2.007, 2.833, -4.015], [-16.059, 4.245, -4.015], [-12.044, 4.245, -4.015], [-8.029, 4.245, -4.015], [-4.015, 4.245, -4.015], [0.0, 4.245, -4.015], [-16.059, 0.0, -2.007], [-18.066, 1.422, -2.007], [-12.044, 0.0, -2.007], [-14.051, 1.422, -2.007], [-8.029, 0.0, -2.007], [-10.037, 1.422, -2.007], [-4.015, 0.0, -2.007], [-6.022, 1.422, -2.007], [0.0, 0.0, -2.007], [-2.007, 1.422, -2.007], [-18.066, 2.833, 0.0], [-14.051, 2.833, 0.0], [-10.037, 2.833, 0.0], [-6.022, 2.833, 0.0], [-2.007, 2.833, 0.0], [-16.059, 4.245, 0.0], [-12.044, 4.245, 0.0], [-8.029, 4.245, 0.0], [-4.015, 4.245, 0.0], [0.0, 4.245, 0.0], [-16.059, 0.0, 2.007], [-18.066, 1.422, 2.007], [-12.044, 0.0, 2.007], [-14.051, 1.422, 2.007], [-8.029, 0.0, 2.007], [-10.037, 1.422, 2.007], [-4.015, 0.0, 2.007], [-6.022, 1.422, 2.007], [0.0, 0.0, 2.007], [-2.007, 1.422, 2.007], [-18.066, 2.833, 4.015], [-14.051, 2.833, 4.015], [-10.037, 2.833, 4.015], [-6.022, 2.833, 4.015], [-2.007, 2.833, 4.015], [-16.059, 4.245, 4.015], [-12.044, 4.245, 4.015], [-8.029, 4.245, 4.015], [-4.015, 4.245, 4.015], [0.0, 4.245, 4.015], [-16.059, 0.0, 6.022], [-18.066, 1.422, 6.022], [-12.044, 0.0, 6.022], [-14.051, 1.422, 6.022], [-8.029, 0.0, 6.022], [-10.037, 1.422, 6.022], [-4.015, 0.0, 6.022], [-6.022, 1.422, 6.022], [0.0, 0.0, 6.022], [-2.007, 1.422, 6.022], [-16.064, 4.168, 7.927], [-0.001, 4.164, 7.962], [-8.036, 4.241, 7.987], [-3.997, 4.208, 8.005], [-12.028, 4.338, 8.15], [-14.009, 2.859, 8.018], [-18.06, 2.767, 8.056], [-6.017, 2.831, 8.026], [-10.064, 2.842, 8.083], [-2.008, 2.766, 8.065], [-15.988, 5.591, 9.833], [-8.198, 5.745, 9.875], [-20.057, 5.562, 9.902], [-3.84, 5.586, 9.989], [-12.047, 0.336, 10.104], [-5.966, 1.353, 10.027], [-18.031, 1.408, 10.067], [-14.143, 1.578, 10.049], [-1.974, 1.485, 10.144], [-9.997, 1.702, 10.267], [-5.958, 3.342, 11.444], [-8.002, 4.353, 11.947], [-15.948, 4.562, 12.094], [-0.054, 4.529, 12.134], [-15.988, 1.771, 12.177], [-3.941, 4.4, 12.22], [-20.029, 1.756, 12.184], [-12.199, 5.629, 12.643], [-7.9, 1.398, 12.743], [-4.075, 1.526, 12.687], [-10.327, 3.813, 13.301], [-18.04, 4.601, 13.936], [-14.116, 4.38, 14.14], [-1.937, 4.524, 14.2], [-18.022, 1.756, 14.061], [-10.63, 1.108, 14.192], [-13.42, 1.578, 14.326], [-6.176, 4.197, 14.303], [-1.8, 1.676, 14.199], [-5.93, 1.353, 14.963], [-8.847, 5.307, 15.197], [-11.8, 2.863, 15.907], [-16.143, 4.496, 15.909], [-8.85, 2.532, 16.119], [-16.164, 1.665, 16.127], [-19.833, 1.888, 16.205], [-3.325, 2.121, 16.395], [-6.226, 2.608, 17.18], [-13.464, 1.409, 17.125], [-11.01, 5.495, 17.054], [-4.558, 4.953, 17.396], [-14.137, 4.327, 17.779], [-1.323, 4.761, 17.64], [-7.574, 5.447, 17.711], [-18.113, 4.686, 17.739], [-11.356, 2.445, 19.112], [-14.743, 1.777, 19.718], [-18.131, 1.894, 19.394], [-1.382, 1.949, 19.39], [-4.719, 2.069, 19.545], [-8.045, 2.414, 19.645], [-12.991, 4.783, 20.937], [-16.38, 4.698, 20.675], [-19.672, 4.806, 20.751], [-3.021, 4.779, 20.569], [-6.305, 5.055, 20.878], [-9.714, 5.263, 20.44], [-13.374, 2.092, 22.956], [-16.704, 1.989, 22.385], [-19.91, 1.968, 22.6], [-3.075, 1.91, 22.388], [-6.467, 2.191, 22.782], [-9.967, 2.305, 22.491], [-14.98, 4.958, 23.67], [-18.265, 5.063, 24.16], [-1.372, 4.735, 23.546], [-4.692, 4.88, 23.868], [-8.104, 5.092, 23.552], [-11.502, 4.913, 23.907]]}}, {"contact_face": "(0001)", "contact_strains_percent": [-5.0, -6.9], "area_angstrom2": 113.8, "formula": "Al31As71Ga34Lu74", "electron_barrier_eV": 0.49, "hole_barrier_eV": 1.25, "interface_energy_J_per_m2": -2.3, "rough_electron_barriers_at_the_semiconductors_upper_and_lower_faces_from_the_field_in_its_middle_eV": [0.4, 0.58], "depth_of_the_deepest_atom_whose_bonding_differs_from_the_bulks_angstrom": 4.0, "k_mesh": [4, 2, 1], "largest_force_eV_per_angstrom": 0.113, "relaxation_settled": true, "thickest_mixed_layer_angstrom": 5.6, "contact_atoms": 74, "contact_atoms_over_3.6_angstrom_from_the_semiconductors": 24, "structure_from_the_learned_potential": {"lattice_angstrom": [[-8.029, 5.667, 0.0], [-4.015, -11.333, 0.0], [2.291, -0.099, 43.474]], "species": ["Lu", "Lu", "Lu", "Lu", "Lu", "Lu", "Lu", "Lu", "Lu", "Lu", "Lu", "Lu", "As", "Ga", "As", "As", "As", "Ga", "Lu", "Lu", "Lu", "Lu", "Lu", "Lu", "Lu", "Lu", "Lu", "Al", "As", "As", "Ga", "Ga", "As", "As", "Lu", "Lu", "Lu", "Al", "Lu", "As", "Al", "As", "Al", "As", "Al", "As", "As", "Ga", "As", "As", "As", "Ga", "Ga", "Ga", "Ga", "Al", "Al", "Al", "Al", "Al", "As", "As", "As", "As", "As", "Ga", "As", "Ga", "As", "Ga", "As", "Ga", "As", "Ga", "As", "Al", "Al", "Al", "Al", "Al", "As", "As", "As", "As", "As", "Ga", "As", "Ga", "As", "Ga", "As", "Ga", "As", "Ga", "As", "Al", "Al", "Al", "Al", "Al", "As", "As", "As", "As", "As", "Ga", "As", "Ga", "As", "Ga", "As", "Ga", "As", "Ga", "As", "Al", "Al", "Al", "Al", "Al", "As", "As", "As", "As", "As", "Ga", "As", "Ga", "As", "Ga", "As", "Ga", "As", "Ga", "As", "As", "Al", "Al", "As", "As", "As", "Al", "As", "Al", "Al", "Lu", "Lu", "Ga", "Lu", "As", "Ga", "As", "Ga", "Ga", "Lu", "Lu", "Lu", "As", "As", "As", "Lu", "Lu", "Lu", "Lu", "Lu", "Lu", "Lu", "As", "As", "Al", "Ga", "As", "As", "As", "Lu", "Lu", "Lu", "Lu", "Lu", "Lu", "Lu", "Lu", "Lu", "Lu", "Lu", "Lu", "Lu", "Lu", "Lu", "Lu", "Lu", "Lu", "Lu", "Lu", "Lu", "Lu", "Lu", "Lu", "Lu", "Lu", "Lu", "Lu", "Lu", "Lu", "Lu", "Lu", "Lu", "Lu", "Lu", "Lu"], "cartesian_positions_angstrom": [[-5.895, -3.334, -19.321], [-5.403, 3.33, -19.111], [-5.773, -0.131, -19.13], [-2.892, -2.161, -19.103], [-8.609, -1.657, -18.879], [-3.45, -5.335, -18.808], [-8.121, 5.021, -18.847], [-6.299, -6.765, -18.784], [-8.843, -4.84, -18.804], [-8.31, 1.671, -18.577], [-2.924, 1.102, -18.463], [-3.653, -8.707, -18.364], [-5.74, 1.724, -16.935], [-4.488, -1.474, -16.939], [-10.021, -0.78, -16.653], [-10.556, -5.492, -16.648], [-6.011, -8.591, -16.472], [-1.967, -1.052, -16.43], [-6.156, -3.846, -16.358], [-8.156, -6.87, -16.013], [-7.228, -0.422, -15.902], [-2.581, -3.804, -15.838], [-9.394, -3.245, -15.611], [-4.479, -6.637, -15.436], [-7.36, 3.381, -15.434], [-4.588, -10.395, -14.972], [-3.95, 0.95, -14.866], [-4.722, -1.968, -14.503], [-6.994, -5.187, -14.069], [-8.312, 1.301, -13.878], [-7.277, -2.405, -13.838], [-4.307, -4.384, -13.65], [-4.915, 3.311, -13.571], [-3.343, -8.448, -13.508], [-9.431, -5.31, -12.597], [-2.17, -2.566, -12.676], [-9.988, -0.494, -12.655], [-2.152, 0.652, -12.483], [-6.315, -7.561, -12.535], [-8.01, 4.835, -12.393], [-6.807, 2.541, -12.288], [-4.252, -0.674, -12.262], [-5.534, -2.898, -11.858], [-7.984, -2.089, -11.489], [-3.545, -8.302, -11.031], [-1.979, -4.257, -10.307], [-5.898, -9.507, -10.239], [-7.722, -5.982, -10.288], [-6.154, 1.604, -10.086], [-10.034, -4.287, -10.003], [-5.815, -4.398, -9.946], [-3.878, -5.888, -10.11], [-7.966, -0.034, -10.024], [-8.057, 5.717, -9.96], [-4.087, 0.281, -9.97], [-2.064, -2.93, -8.122], [-5.976, -2.858, -8.027], [-9.971, -2.856, -7.988], [-6.072, 2.904, -8.001], [-6.023, -8.419, -7.947], [-3.999, -1.375, -8.108], [-8.047, -7.055, -8.059], [-8.137, 4.218, -8.043], [-7.988, -1.436, -8.018], [-3.943, -7.124, -7.978], [-8.029, -5.667, -6.022], [-6.022, 1.422, -6.022], [-8.029, 0.0, -6.022], [-10.037, -4.245, -6.022], [-4.015, -5.667, -6.022], [-6.022, -9.911, -6.022], [-4.015, 0.0, -6.022], [-6.022, -4.245, -6.022], [0.0, 0.0, -6.022], [-2.007, -4.245, -6.022], [-6.022, 2.833, -4.015], [-10.037, -2.833, -4.015], [-6.022, -8.5, -4.015], [-6.022, -2.833, -4.015], [-2.007, -2.833, -4.015], [-8.029, -7.089, -4.015], [-8.029, -1.422, -4.015], [-4.015, -7.089, -4.015], [-4.015, -1.422, -4.015], [-8.029, 4.245, -4.015], [-8.029, -5.667, -2.007], [-6.022, 1.422, -2.007], [-8.029, 0.0, -2.007], [-10.037, -4.245, -2.007], [-4.015, -5.667, -2.007], [-6.022, -9.911, -2.007], [-4.015, 0.0, -2.007], [-6.022, -4.245, -2.007], [0.0, 0.0, -2.007], [-2.007, -4.245, -2.007], [-6.022, 2.833, 0.0], [-10.037, -2.833, 0.0], [-6.022, -8.5, 0.0], [-6.022, -2.833, 0.0], [-2.007, -2.833, 0.0], [-8.029, -7.089, 0.0], [-8.029, -1.422, 0.0], [-4.015, -7.089, 0.0], [-4.015, -1.422, 0.0], [-8.029, 4.245, 0.0], [-8.029, -5.667, 2.007], [-6.022, 1.422, 2.007], [-8.029, 0.0, 2.007], [-10.037, -4.245, 2.007], [-4.015, -5.667, 2.007], [-6.022, -9.911, 2.007], [-4.015, 0.0, 2.007], [-6.022, -4.245, 2.007], [0.0, 0.0, 2.007], [-2.007, -4.245, 2.007], [-6.022, 2.833, 4.015], [-10.037, -2.833, 4.015], [-6.022, -8.5, 4.015], [-6.022, -2.833, 4.015], [-2.007, -2.833, 4.015], [-8.029, -7.089, 4.015], [-8.029, -1.422, 4.015], [-4.015, -7.089, 4.015], [-4.015, -1.422, 4.015], [-8.029, 4.245, 4.015], [-8.029, -5.667, 6.022], [-6.022, 1.422, 6.022], [-8.029, 0.0, 6.022], [-10.037, -4.245, 6.022], [-4.015, -5.667, 6.022], [-6.022, -9.911, 6.022], [-4.015, 0.0, 6.022], [-6.022, -4.245, 6.022], [0.0, 0.0, 6.022], [-2.007, -4.245, 6.022], [-7.878, 4.304, 7.96], [-6.274, -2.562, 7.864], [-1.912, -2.573, 7.843], [-4.091, -1.396, 8.078], [-8.199, -1.155, 8.102], [-4.046, -7.119, 8.053], [-5.998, 2.675, 8.111], [-7.964, -7.088, 8.164], [-9.992, -2.854, 8.101], [-6.036, -8.682, 8.157], [-4.318, -4.42, 8.904], [-7.481, 0.799, 10.06], [-7.084, -3.632, 10.105], [-7.846, 5.168, 10.528], [-1.941, -3.313, 10.215], [-1.914, 1.328, 10.354], [-9.84, -3.926, 10.46], [-10.237, 0.073, 11.189], [-7.0, -6.099, 10.446], [-4.261, 2.703, 10.618], [-4.062, -7.891, 10.76], [-3.672, -0.99, 10.845], [-6.717, 2.85, 11.823], [-6.466, -1.474, 11.445], [-4.723, -5.11, 11.48], [-9.307, -6.02, 12.569], [-8.924, -2.086, 12.717], [-9.286, 2.928, 12.972], [-5.84, 0.584, 13.33], [-1.908, 1.195, 13.105], [-5.343, -3.112, 13.435], [-6.101, -6.631, 13.261], [-3.623, -8.011, 13.789], [-4.089, 2.958, 13.925], [-3.153, -5.297, 13.729], [-3.438, -1.052, 13.942], [-8.603, 0.4, 14.223], [-7.767, 5.276, 13.764], [-7.815, -4.386, 14.1], [-10.467, -4.473, 15.692], [-6.716, 3.293, 15.624], [-4.052, 1.337, 16.18], [-10.209, -1.238, 16.195], [-1.398, -0.505, 16.077], [-1.99, -3.722, 16.162], [-7.872, -6.491, 16.18], [-7.128, 0.109, 16.516], [-5.236, -8.407, 16.212], [-4.937, -5.123, 16.256], [-4.53, -1.799, 16.464], [-7.473, -3.08, 16.462], [-3.751, -3.601, 19.018], [-6.439, -1.623, 19.198], [-6.78, -4.941, 19.033], [-7.095, -8.24, 18.992], [-3.329, -0.254, 19.014], [-9.109, 0.184, 19.059], [-9.481, -3.104, 19.017], [-9.834, -6.348, 18.739], [-6.011, 1.691, 18.976], [-4.091, -6.883, 19.022], [-4.403, -10.165, 18.917], [-8.71, 3.457, 18.824], [-4.849, -5.148, 21.762], [-7.567, -3.204, 21.948], [-7.904, -6.423, 21.706], [-4.173, 1.555, 21.74], [-4.516, -1.798, 21.673], [-10.168, -1.326, 21.902], [-10.589, -4.582, 21.987], [-6.771, 3.443, 21.678], [-7.148, 0.174, 21.946], [-5.179, -8.431, 21.822], [-1.448, -0.392, 21.76], [-1.778, -3.686, 21.642]]}, "structure_relaxed_in_r2scan": {"lattice_angstrom": [[-8.029, 5.667, 0.0], [-4.015, -11.333, 0.0], [2.314, -0.166, 43.625]], "species": ["Lu", "Lu", "Lu", "Lu", "Lu", "Lu", "Lu", "Lu", "Lu", "Lu", "Lu", "Lu", "As", "Ga", "As", "As", "As", "Ga", "Lu", "Lu", "Lu", "Lu", "Lu", "Lu", "Lu", "Lu", "Lu", "Al", "As", "As", "Ga", "Ga", "As", "As", "Lu", "Lu", "Lu", "Al", "Lu", "As", "Al", "As", "Al", "As", "Al", "As", "As", "Ga", "As", "As", "As", "Ga", "Ga", "Ga", "Ga", "Al", "Al", "Al", "Al", "Al", "As", "As", "As", "As", "As", "Ga", "As", "Ga", "As", "Ga", "As", "Ga", "As", "Ga", "As", "Al", "Al", "Al", "Al", "Al", "As", "As", "As", "As", "As", "Ga", "As", "Ga", "As", "Ga", "As", "Ga", "As", "Ga", "As", "Al", "Al", "Al", "Al", "Al", "As", "As", "As", "As", "As", "Ga", "As", "Ga", "As", "Ga", "As", "Ga", "As", "Ga", "As", "Al", "Al", "Al", "Al", "Al", "As", "As", "As", "As", "As", "Ga", "As", "Ga", "As", "Ga", "As", "Ga", "As", "Ga", "As", "As", "Al", "Al", "As", "As", "As", "Al", "As", "Al", "Al", "Lu", "Lu", "Ga", "Lu", "As", "Ga", "As", "Ga", "Ga", "Lu", "Lu", "Lu", "As", "As", "As", "Lu", "Lu", "Lu", "Lu", "Lu", "Lu", "Lu", "As", "As", "Al", "Ga", "As", "As", "As", "Lu", "Lu", "Lu", "Lu", "Lu", "Lu", "Lu", "Lu", "Lu", "Lu", "Lu", "Lu", "Lu", "Lu", "Lu", "Lu", "Lu", "Lu", "Lu", "Lu", "Lu", "Lu", "Lu", "Lu", "Lu", "Lu", "Lu", "Lu", "Lu", "Lu", "Lu", "Lu", "Lu", "Lu", "Lu", "Lu"], "cartesian_positions_angstrom": [[-5.907, -3.35, -19.35], [-5.362, 3.383, -19.265], [-5.753, -0.099, -19.11], [-2.878, -2.167, -19.129], [-8.578, -1.604, -18.941], [-3.478, -5.352, -18.805], [-8.119, 5.08, -18.902], [-6.299, -6.866, -18.855], [-8.818, -4.833, -18.853], [-8.324, 1.631, -18.471], [-2.932, 1.084, -18.288], [-3.612, -8.697, -18.237], [-5.75, 1.875, -16.966], [-4.44, -1.499, -16.891], [-9.938, -0.768, -16.702], [-10.608, -5.359, -16.729], [-6.016, -8.477, -16.394], [-1.876, -1.07, -16.468], [-6.049, -3.93, -16.321], [-8.256, -6.845, -16.086], [-7.156, -0.41, -15.984], [-2.574, -3.809, -15.811], [-9.285, -3.253, -15.598], [-4.302, -6.681, -15.372], [-7.353, 3.45, -15.349], [-4.601, -10.348, -14.934], [-3.993, 0.962, -14.811], [-4.682, -2.033, -14.446], [-7.406, -4.95, -14.13], [-8.236, 1.314, -13.9], [-7.251, -2.252, -13.84], [-4.212, -4.489, -13.59], [-4.925, 3.381, -13.559], [-3.14, -8.495, -13.52], [-9.6, -5.291, -12.567], [-2.179, -2.635, -12.602], [-9.885, -0.491, -12.649], [-2.155, 0.726, -12.433], [-6.329, -7.263, -12.561], [-8.099, 4.852, -12.418], [-6.805, 2.547, -12.27], [-4.198, -0.636, -12.318], [-5.526, -2.935, -11.907], [-7.916, -2.051, -11.431], [-3.445, -8.268, -11.081], [-1.927, -4.251, -10.248], [-5.77, -9.28, -10.345], [-7.772, -5.939, -10.279], [-6.123, 1.625, -10.093], [-10.008, -4.287, -9.961], [-5.797, -4.402, -9.968], [-3.818, -5.874, -10.125], [-7.908, -0.016, -10.002], [-8.075, 5.772, -9.972], [-3.998, 0.29, -9.972], [-2.076, -2.909, -8.107], [-5.979, -2.876, -8.04], [-9.991, -2.831, -7.978], [-6.083, 2.914, -8.021], [-6.03, -8.414, -7.978], [-4.025, -1.402, -8.068], [-8.055, -7.042, -8.054], [-8.149, 4.245, -8.039], [-7.986, -1.433, -7.999], [-3.96, -7.104, -7.967], [-8.029, -5.667, -6.022], [-6.022, 1.422, -6.022], [-8.029, 0.0, -6.022], [-10.037, -4.245, -6.022], [-4.015, -5.667, -6.022], [-6.022, -9.911, -6.022], [-4.015, 0.0, -6.022], [-6.022, -4.245, -6.022], [0.0, 0.0, -6.022], [-2.007, -4.245, -6.022], [-6.022, 2.833, -4.015], [-10.037, -2.833, -4.015], [-6.022, -8.5, -4.015], [-6.022, -2.833, -4.015], [-2.007, -2.833, -4.015], [-8.029, -7.089, -4.015], [-8.029, -1.422, -4.015], [-4.015, -7.089, -4.015], [-4.015, -1.422, -4.015], [-8.029, 4.245, -4.015], [-8.029, -5.667, -2.007], [-6.022, 1.422, -2.007], [-8.029, 0.0, -2.007], [-10.037, -4.245, -2.007], [-4.015, -5.667, -2.007], [-6.022, -9.911, -2.007], [-4.015, 0.0, -2.007], [-6.022, -4.245, -2.007], [0.0, 0.0, -2.007], [-2.007, -4.245, -2.007], [-6.022, 2.833, 0.0], [-10.037, -2.833, 0.0], [-6.022, -8.5, 0.0], [-6.022, -2.833, 0.0], [-2.007, -2.833, 0.0], [-8.029, -7.089, 0.0], [-8.029, -1.422, 0.0], [-4.015, -7.089, 0.0], [-4.015, -1.422, 0.0], [-8.029, 4.245, 0.0], [-8.029, -5.667, 2.007], [-6.022, 1.422, 2.007], [-8.029, 0.0, 2.007], [-10.037, -4.245, 2.007], [-4.015, -5.667, 2.007], [-6.022, -9.911, 2.007], [-4.015, 0.0, 2.007], [-6.022, -4.245, 2.007], [0.0, 0.0, 2.007], [-2.007, -4.245, 2.007], [-6.022, 2.833, 4.015], [-10.037, -2.833, 4.015], [-6.022, -8.5, 4.015], [-6.022, -2.833, 4.015], [-2.007, -2.833, 4.015], [-8.029, -7.089, 4.015], [-8.029, -1.422, 4.015], [-4.015, -7.089, 4.015], [-4.015, -1.422, 4.015], [-8.029, 4.245, 4.015], [-8.029, -5.667, 6.022], [-6.022, 1.422, 6.022], [-8.029, 0.0, 6.022], [-10.037, -4.245, 6.022], [-4.015, -5.667, 6.022], [-6.022, -9.911, 6.022], [-4.015, 0.0, 6.022], [-6.022, -4.245, 6.022], [0.0, 0.0, 6.022], [-2.007, -4.245, 6.022], [-7.788, 4.343, 7.971], [-6.063, -2.579, 7.867], [-1.803, -2.501, 7.817], [-3.958, -1.346, 8.04], [-8.089, -1.256, 8.101], [-3.996, -7.18, 8.017], [-5.993, 2.634, 8.146], [-8.002, -7.075, 8.134], [-9.946, -2.922, 8.143], [-6.049, -8.652, 8.166], [-3.863, -4.451, 8.809], [-7.584, 0.743, 10.118], [-6.426, -3.696, 10.087], [-8.054, 4.968, 10.645], [-1.888, -3.138, 10.276], [-2.001, 1.35, 10.347], [-10.091, -4.147, 10.451], [-10.264, 0.21, 11.283], [-7.914, -5.62, 10.323], [-4.305, 2.815, 10.695], [-4.043, -7.915, 10.738], [-3.745, -0.925, 10.863], [-6.711, 2.664, 11.997], [-6.503, -1.499, 11.425], [-4.793, -5.223, 11.244], [-9.478, -6.088, 12.718], [-9.009, -2.155, 12.622], [-9.248, 2.641, 13.065], [-5.94, 0.422, 13.539], [-1.997, 1.28, 13.139], [-5.267, -3.19, 13.325], [-6.202, -6.526, 13.124], [-3.761, -8.03, 13.735], [-4.052, 3.003, 14.006], [-3.215, -5.395, 13.73], [-3.425, -1.104, 13.896], [-8.651, -0.094, 14.455], [-7.982, 5.225, 13.705], [-7.83, -4.337, 14.029], [-10.625, -4.43, 15.616], [-6.699, 3.398, 15.446], [-4.154, 1.473, 16.328], [-10.421, -1.252, 16.319], [-1.482, -0.5, 16.119], [-2.252, -3.736, 16.017], [-7.95, -6.308, 16.131], [-7.312, 0.546, 16.74], [-5.444, -8.282, 16.162], [-5.123, -5.011, 16.101], [-4.692, -1.585, 16.426], [-7.623, -2.729, 16.296], [-3.862, -3.529, 18.974], [-6.583, -1.55, 19.3], [-6.853, -4.828, 18.946], [-7.251, -8.164, 19.045], [-3.363, -0.239, 19.141], [-9.286, 0.123, 19.2], [-9.552, -3.193, 19.139], [-10.028, -6.425, 18.544], [-6.069, 1.665, 19.331], [-4.247, -6.823, 18.984], [-4.492, -10.126, 18.919], [-8.77, 3.288, 18.719], [-4.914, -5.115, 21.756], [-7.616, -3.149, 22.107], [-8.036, -6.273, 21.665], [-4.295, 1.593, 21.937], [-4.581, -1.768, 21.769], [-10.219, -1.271, 21.933], [-10.76, -4.405, 22.376], [-6.841, 3.621, 21.673], [-7.258, 0.284, 22.126], [-5.314, -8.355, 21.664], [-1.518, -0.357, 21.878], [-1.861, -3.622, 21.653]]}}, {"contact_face": "(10-10)", "contact_strains_percent": [5.8, -6.9], "area_angstrom2": 113.8, "formula": "Al35As76Ga40Lu57", "electron_barrier_eV": 0.5, "hole_barrier_eV": 1.24, "interface_energy_J_per_m2": -2.28, "rough_electron_barriers_at_the_semiconductors_upper_and_lower_faces_from_the_field_in_its_middle_eV": [0.7, 0.3], "depth_of_the_deepest_atom_whose_bonding_differs_from_the_bulks_angstrom": 3.9, "k_mesh": [4, 2, 1], "largest_force_eV_per_angstrom": 0.052, "relaxation_settled": true, "thickest_mixed_layer_angstrom": 6.9, "contact_atoms": 57, "contact_atoms_over_3.6_angstrom_from_the_semiconductors": 10, "structure_from_the_learned_potential": {"lattice_angstrom": [[-8.029, 5.667, 0.0], [-4.015, -11.333, 0.0], [1.865, -0.171, 43.011]], "species": ["Lu", "Lu", "Lu", "Lu", "Lu", "Lu", "As", "As", "Ga", "Ga", "Ga", "Ga", "As", "Lu", "As", "Lu", "Lu", "Lu", "Lu", "Lu", "Al", "As", "Lu", "Lu", "As", "Ga", "As", "As", "Al", "Lu", "Lu", "Lu", "As", "Lu", "Al", "Al", "As", "Al", "As", "Lu", "Ga", "As", "As", "Ga", "As", "As", "Ga", "As", "Ga", "Ga", "As", "Al", "Al", "Al", "Al", "Al", "As", "As", "As", "As", "Ga", "As", "Ga", "As", "Ga", "As", "Ga", "As", "Ga", "As", "Al", "Al", "Al", "Al", "Al", "As", "As", "As", "As", "As", "Ga", "As", "Ga", "As", "Ga", "As", "Ga", "As", "Ga", "As", "Al", "Al", "Al", "Al", "Al", "As", "As", "As", "As", "As", "Ga", "As", "Ga", "As", "Ga", "As", "Ga", "As", "Ga", "As", "Al", "Al", "Al", "Al", "Al", "As", "As", "As", "As", "As", "Ga", "As", "Ga", "As", "Ga", "As", "Ga", "As", "Ga", "As", "As", "As", "As", "As", "As", "Al", "Al", "Al", "Al", "Al", "Ga", "Ga", "Ga", "As", "Ga", "As", "As", "As", "Ga", "As", "As", "As", "As", "Al", "Al", "As", "Al", "Al", "Al", "Lu", "Lu", "Lu", "Lu", "Ga", "Lu", "Ga", "Lu", "Lu", "As", "Lu", "As", "Lu", "Ga", "Ga", "Ga", "As", "As", "Lu", "As", "Lu", "Lu", "Lu", "Lu", "As", "Lu", "Lu", "Lu", "Lu", "Lu", "Lu", "Lu", "Lu", "Lu", "Lu", "Lu", "Lu", "Lu", "Lu", "Lu", "Lu", "Lu", "Lu", "Lu", "Lu", "Lu", "Lu", "Lu", "Lu"], "cartesian_positions_angstrom": [[-7.747, 0.04, -18.57], [-2.284, -3.482, -18.823], [-5.522, -7.763, -18.858], [-8.349, -5.878, -18.67], [-4.732, -1.528, -18.069], [-11.389, -4.578, -18.314], [-6.969, -3.443, -17.508], [-1.678, -1.161, -17.424], [-9.488, -2.567, -17.412], [-3.888, -5.401, -17.425], [-9.773, -0.254, -16.269], [-5.453, 0.607, -16.389], [-6.301, 4.36, -16.891], [-2.436, 1.335, -16.663], [-7.002, -7.228, -16.678], [-8.052, 2.128, -16.273], [-7.248, -1.454, -15.485], [-8.598, -4.835, -15.46], [-4.745, -6.974, -15.134], [-3.914, -0.984, -14.471], [-4.942, -3.742, -15.778], [-11.343, -3.714, -15.582], [-4.667, 2.963, -14.858], [-8.21, 5.034, -14.823], [-2.082, -3.111, -14.355], [-6.644, 1.046, -14.037], [-2.251, 1.408, -13.893], [-8.32, -2.842, -13.321], [-6.573, -0.933, -12.532], [-9.534, 0.072, -13.18], [-6.599, -8.04, -11.966], [-5.651, -4.119, -12.856], [-4.061, -6.754, -12.373], [-11.053, -3.815, -12.725], [-5.987, 2.808, -12.22], [-8.67, -6.214, -12.839], [-4.292, -1.619, -11.805], [-1.91, -2.35, -12.064], [-7.786, 4.595, -12.055], [-8.076, -2.689, -10.586], [-7.823, 0.155, -10.356], [-2.028, 1.43, -10.043], [-1.916, -4.149, -10.265], [-3.929, -5.644, -10.116], [-5.887, 1.591, -10.05], [-6.076, -4.39, -10.042], [-8.142, -5.899, -10.245], [-10.135, -4.246, -9.983], [-4.027, -0.014, -9.957], [-0.081, -0.004, -9.9], [-8.006, -1.358, -8.146], [-6.036, -8.522, -8.022], [-1.997, -2.878, -8.066], [-5.984, 2.865, -7.982], [-5.992, -2.886, -8.033], [-10.071, -2.802, -7.98], [-4.022, -7.051, -8.091], [-4.008, -1.473, -8.005], [-8.02, -7.079, -8.057], [-8.034, 4.2, -7.993], [-8.029, -5.667, -6.022], [-6.022, 1.422, -6.022], [-8.029, 0.0, -6.022], [-10.037, -4.245, -6.022], [-4.015, -5.667, -6.022], [-6.022, -9.911, -6.022], [-4.015, 0.0, -6.022], [-6.022, -4.245, -6.022], [0.0, 0.0, -6.022], [-2.007, -4.245, -6.022], [-6.022, 2.833, -4.015], [-10.037, -2.833, -4.015], [-6.022, -8.5, -4.015], [-6.022, -2.833, -4.015], [-2.007, -2.833, -4.015], [-8.029, -7.089, -4.015], [-8.029, -1.422, -4.015], [-4.015, -7.089, -4.015], [-4.015, -1.422, -4.015], [-8.029, 4.245, -4.015], [-8.029, -5.667, -2.007], [-6.022, 1.422, -2.007], [-8.029, 0.0, -2.007], [-10.037, -4.245, -2.007], [-4.015, -5.667, -2.007], [-6.022, -9.911, -2.007], [-4.015, 0.0, -2.007], [-6.022, -4.245, -2.007], [0.0, 0.0, -2.007], [-2.007, -4.245, -2.007], [-6.022, 2.833, 0.0], [-10.037, -2.833, 0.0], [-6.022, -8.5, 0.0], [-6.022, -2.833, 0.0], [-2.007, -2.833, 0.0], [-8.029, -7.089, 0.0], [-8.029, -1.422, 0.0], [-4.015, -7.089, 0.0], [-4.015, -1.422, 0.0], [-8.029, 4.245, 0.0], [-8.029, -5.667, 2.007], [-6.022, 1.422, 2.007], [-8.029, 0.0, 2.007], [-10.037, -4.245, 2.007], [-4.015, -5.667, 2.007], [-6.022, -9.911, 2.007], [-4.015, 0.0, 2.007], [-6.022, -4.245, 2.007], [0.0, 0.0, 2.007], [-2.007, -4.245, 2.007], [-6.022, 2.833, 4.015], [-10.037, -2.833, 4.015], [-6.022, -8.5, 4.015], [-6.022, -2.833, 4.015], [-2.007, -2.833, 4.015], [-8.029, -7.089, 4.015], [-8.029, -1.422, 4.015], [-4.015, -7.089, 4.015], [-4.015, -1.422, 4.015], [-8.029, 4.245, 4.015], [-8.029, -5.667, 6.022], [-6.022, 1.422, 6.022], [-8.029, 0.0, 6.022], [-10.037, -4.245, 6.022], [-4.015, -5.667, 6.022], [-6.022, -9.911, 6.022], [-4.015, 0.0, 6.022], [-6.022, -4.245, 6.022], [0.0, 0.0, 6.022], [-2.007, -4.245, 6.022], [-3.994, -7.161, 7.962], [-8.037, -1.441, 7.987], [-4.019, -1.386, 8.038], [-8.052, -7.109, 8.043], [-8.032, 4.272, 8.088], [-2.0, -2.793, 8.009], [-6.021, -2.809, 8.0], [-6.038, -8.509, 8.023], [-6.052, 2.826, 8.068], [-10.026, -2.901, 8.06], [-3.924, -5.591, 9.776], [-8.009, 0.121, 9.851], [-3.953, 0.093, 9.998], [-6.019, -4.337, 9.928], [-8.037, -5.76, 10.083], [-1.95, 1.492, 10.061], [-1.956, -4.133, 10.055], [-10.13, -4.35, 10.133], [-8.17, 5.463, 10.286], [-6.01, 1.54, 10.233], [-7.968, -1.524, 11.679], [-3.898, -1.419, 11.948], [-4.099, -6.702, 11.97], [-10.132, -2.607, 11.915], [-5.923, -2.92, 11.892], [-8.024, -7.147, 12.19], [-5.872, -8.578, 12.18], [-0.715, -1.368, 12.564], [-6.209, 2.982, 12.579], [-2.818, -4.003, 12.684], [-6.084, 0.06, 12.77], [-10.172, -5.323, 13.028], [-6.247, -5.508, 13.643], [-5.007, -10.277, 13.916], [-8.101, -2.614, 14.202], [-5.128, -3.099, 14.397], [-3.513, -7.781, 14.47], [-3.154, -0.787, 14.612], [-9.544, 0.043, 14.586], [-8.039, 2.354, 14.896], [-6.062, 4.354, 15.148], [-6.927, -8.606, 15.312], [-5.359, 1.297, 15.235], [-5.94, -1.123, 15.731], [-8.297, -5.459, 15.901], [-5.249, -6.462, 16.142], [-9.922, -3.307, 16.3], [-3.323, -4.382, 16.361], [-1.708, -1.969, 16.578], [0.033, 0.283, 16.443], [-8.704, -0.885, 17.12], [-6.478, -3.585, 17.077], [-5.574, 3.452, 17.616], [-3.152, 1.734, 17.988], [-3.712, -7.813, 18.196], [-5.871, 0.447, 18.182], [-3.573, -1.533, 18.495], [-6.762, -6.698, 18.516], [-8.627, 2.265, 18.595], [-9.383, -4.567, 18.663], [-6.788, 4.357, 20.55], [-7.295, -2.093, 20.051], [-4.04, 2.386, 20.713], [-4.761, -4.238, 20.036], [-1.195, 0.761, 19.842], [-1.996, -5.91, 20.324], [-7.028, 1.051, 21.354], [-7.915, -5.593, 21.44], [-4.224, -0.781, 21.733], [-5.118, -7.344, 21.439], [-1.773, -2.609, 21.401], [-10.391, -3.514, 21.433], [-5.71, 3.518, 23.527], [-6.323, -3.126, 22.953], [-3.036, 1.945, 24.206], [-3.491, -4.743, 23.215], [-0.5, 0.053, 23.101], [-8.803, -1.193, 23.296]]}, "structure_relaxed_in_r2scan": {"lattice_angstrom": [[-8.029, 5.667, 0.0], [-4.015, -11.333, 0.0], [1.794, -0.196, 43.152]], "species": ["Lu", "Lu", "Lu", "Lu", "Lu", "Lu", "As", "As", "Ga", "Ga", "Ga", "Ga", "As", "Lu", "As", "Lu", "Lu", "Lu", "Lu", "Lu", "Al", "As", "Lu", "Lu", "As", "Ga", "As", "As", "Al", "Lu", "Lu", "Lu", "As", "Lu", "Al", "Al", "As", "Al", "As", "Lu", "Ga", "As", "As", "Ga", "As", "As", "Ga", "As", "Ga", "Ga", "As", "Al", "Al", "Al", "Al", "Al", "As", "As", "As", "As", "Ga", "As", "Ga", "As", "Ga", "As", "Ga", "As", "Ga", "As", "Al", "Al", "Al", "Al", "Al", "As", "As", "As", "As", "As", "Ga", "As", "Ga", "As", "Ga", "As", "Ga", "As", "Ga", "As", "Al", "Al", "Al", "Al", "Al", "As", "As", "As", "As", "As", "Ga", "As", "Ga", "As", "Ga", "As", "Ga", "As", "Ga", "As", "Al", "Al", "Al", "Al", "Al", "As", "As", "As", "As", "As", "Ga", "As", "Ga", "As", "Ga", "As", "Ga", "As", "Ga", "As", "As", "As", "As", "As", "As", "Al", "Al", "Al", "Al", "Al", "Ga", "Ga", "Ga", "As", "Ga", "As", "As", "As", "Ga", "As", "As", "As", "As", "Al", "Al", "As", "Al", "Al", "Al", "Lu", "Lu", "Lu", "Lu", "Ga", "Lu", "Ga", "Lu", "Lu", "As", "Lu", "As", "Lu", "Ga", "Ga", "Ga", "As", "As", "Lu", "As", "Lu", "Lu", "Lu", "Lu", "As", "Lu", "Lu", "Lu", "Lu", "Lu", "Lu", "Lu", "Lu", "Lu", "Lu", "Lu", "Lu", "Lu", "Lu", "Lu", "Lu", "Lu", "Lu", "Lu", "Lu", "Lu", "Lu", "Lu", "Lu"], "cartesian_positions_angstrom": [[-7.612, 0.122, -18.676], [-2.252, -3.481, -18.822], [-5.48, -7.688, -18.802], [-8.277, -5.793, -18.656], [-4.725, -1.558, -18.065], [-11.39, -4.588, -18.262], [-6.93, -3.493, -17.473], [-1.631, -1.139, -17.452], [-9.415, -2.55, -17.445], [-3.981, -5.326, -17.479], [-9.745, -0.214, -16.409], [-5.406, 0.623, -16.385], [-6.256, 4.402, -16.936], [-2.375, 1.35, -16.618], [-7.031, -7.28, -16.641], [-7.995, 2.123, -16.277], [-7.217, -1.48, -15.506], [-8.627, -4.848, -15.413], [-4.693, -6.858, -15.19], [-3.937, -0.895, -14.35], [-4.831, -3.66, -15.705], [-11.414, -3.71, -15.592], [-4.7, 2.963, -14.836], [-8.196, 5.018, -14.834], [-2.062, -3.043, -14.384], [-6.638, 0.996, -14.016], [-2.198, 1.367, -13.833], [-8.399, -2.83, -13.346], [-6.575, -0.993, -12.546], [-9.525, 0.069, -13.346], [-6.602, -8.002, -12.019], [-5.671, -3.98, -12.828], [-4.085, -6.7, -12.414], [-11.105, -3.804, -12.763], [-5.959, 2.689, -12.192], [-8.853, -6.214, -12.782], [-4.24, -1.701, -11.721], [-1.879, -2.372, -12.054], [-7.731, 4.534, -12.054], [-8.097, -2.682, -10.607], [-7.89, 0.138, -10.405], [-2.049, 1.448, -10.049], [-1.908, -4.13, -10.226], [-3.914, -5.614, -10.157], [-5.941, 1.54, -10.017], [-6.107, -4.405, -10.009], [-8.154, -5.918, -10.216], [-10.141, -4.253, -9.995], [-4.041, -0.009, -9.962], [-0.098, -0.01, -9.938], [-8.014, -1.375, -8.133], [-6.036, -8.509, -8.035], [-2.002, -2.861, -8.066], [-6.01, 2.86, -7.988], [-6.008, -2.877, -8.036], [-10.071, -2.809, -7.998], [-4.021, -7.04, -8.099], [-4.015, -1.454, -7.989], [-8.04, -7.087, -8.017], [-8.044, 4.221, -7.988], [-8.029, -5.667, -6.022], [-6.022, 1.422, -6.022], [-8.029, 0.0, -6.022], [-10.037, -4.245, -6.022], [-4.015, -5.667, -6.022], [-6.022, -9.911, -6.022], [-4.015, 0.0, -6.022], [-6.022, -4.245, -6.022], [0.0, 0.0, -6.022], [-2.007, -4.245, -6.022], [-6.022, 2.833, -4.015], [-10.037, -2.833, -4.015], [-6.022, -8.5, -4.015], [-6.022, -2.833, -4.015], [-2.007, -2.833, -4.015], [-8.029, -7.089, -4.015], [-8.029, -1.422, -4.015], [-4.015, -7.089, -4.015], [-4.015, -1.422, -4.015], [-8.029, 4.245, -4.015], [-8.029, -5.667, -2.007], [-6.022, 1.422, -2.007], [-8.029, 0.0, -2.007], [-10.037, -4.245, -2.007], [-4.015, -5.667, -2.007], [-6.022, -9.911, -2.007], [-4.015, 0.0, -2.007], [-6.022, -4.245, -2.007], [0.0, 0.0, -2.007], [-2.007, -4.245, -2.007], [-6.022, 2.833, 0.0], [-10.037, -2.833, 0.0], [-6.022, -8.5, 0.0], [-6.022, -2.833, 0.0], [-2.007, -2.833, 0.0], [-8.029, -7.089, 0.0], [-8.029, -1.422, 0.0], [-4.015, -7.089, 0.0], [-4.015, -1.422, 0.0], [-8.029, 4.245, 0.0], [-8.029, -5.667, 2.007], [-6.022, 1.422, 2.007], [-8.029, 0.0, 2.007], [-10.037, -4.245, 2.007], [-4.015, -5.667, 2.007], [-6.022, -9.911, 2.007], [-4.015, 0.0, 2.007], [-6.022, -4.245, 2.007], [0.0, 0.0, 2.007], [-2.007, -4.245, 2.007], [-6.022, 2.833, 4.015], [-10.037, -2.833, 4.015], [-6.022, -8.5, 4.015], [-6.022, -2.833, 4.015], [-2.007, -2.833, 4.015], [-8.029, -7.089, 4.015], [-8.029, -1.422, 4.015], [-4.015, -7.089, 4.015], [-4.015, -1.422, 4.015], [-8.029, 4.245, 4.015], [-8.029, -5.667, 6.022], [-6.022, 1.422, 6.022], [-8.029, 0.0, 6.022], [-10.037, -4.245, 6.022], [-4.015, -5.667, 6.022], [-6.022, -9.911, 6.022], [-4.015, 0.0, 6.022], [-6.022, -4.245, 6.022], [0.0, 0.0, 6.022], [-2.007, -4.245, 6.022], [-3.996, -7.162, 7.954], [-8.045, -1.439, 7.973], [-4.018, -1.385, 8.022], [-8.06, -7.118, 8.003], [-8.04, 4.292, 8.087], [-1.994, -2.791, 8.016], [-6.025, -2.795, 7.991], [-6.04, -8.512, 8.044], [-6.068, 2.839, 8.064], [-10.033, -2.906, 8.071], [-3.939, -5.582, 9.769], [-8.004, 0.117, 9.839], [-3.963, 0.087, 9.996], [-6.036, -4.335, 9.877], [-8.051, -5.746, 10.031], [-1.964, 1.501, 10.085], [-1.96, -4.149, 10.037], [-10.15, -4.347, 10.11], [-8.199, 5.448, 10.333], [-6.012, 1.549, 10.21], [-7.996, -1.54, 11.651], [-3.972, -1.506, 11.876], [-4.12, -6.676, 11.958], [-10.164, -2.611, 11.909], [-5.972, -2.988, 11.894], [-8.011, -7.1, 12.125], [-5.878, -8.554, 12.218], [-0.612, -1.377, 12.631], [-6.179, 3.017, 12.653], [-2.802, -4.006, 12.691], [-6.097, 0.054, 12.674], [-10.107, -5.312, 13.043], [-6.246, -5.562, 13.721], [-4.955, -10.31, 13.896], [-8.124, -2.622, 14.207], [-5.13, -3.104, 14.452], [-3.498, -7.785, 14.46], [-3.161, -0.842, 14.503], [-9.567, 0.033, 14.586], [-7.967, 2.275, 14.976], [-5.878, 4.285, 15.11], [-6.852, -8.693, 15.406], [-5.244, 1.225, 15.193], [-6.05, -1.058, 15.641], [-8.268, -5.412, 16.014], [-5.234, -6.486, 16.191], [-9.95, -3.308, 16.32], [-3.314, -4.392, 16.414], [-1.734, -1.976, 16.52], [0.12, 0.172, 16.394], [-8.736, -0.893, 17.157], [-6.44, -3.435, 17.147], [-5.536, 3.476, 17.62], [-3.161, 1.788, 18.062], [-3.722, -7.782, 18.28], [-5.898, 0.474, 18.166], [-3.623, -1.559, 18.496], [-6.755, -6.652, 18.559], [-8.611, 2.351, 18.606], [-9.359, -4.506, 18.741], [-6.778, 4.406, 20.626], [-7.218, -2.022, 20.167], [-4.041, 2.404, 20.781], [-4.77, -4.275, 20.046], [-1.208, 0.709, 19.838], [-1.952, -5.862, 20.377], [-7.034, 1.119, 21.433], [-7.933, -5.6, 21.544], [-4.153, -0.766, 21.812], [-5.112, -7.336, 21.548], [-1.761, -2.607, 21.442], [-10.371, -3.474, 21.592], [-5.733, 3.502, 23.626], [-6.284, -3.062, 23.084], [-3.026, 2.043, 24.446], [-3.491, -4.733, 23.217], [-0.576, 0.064, 23.219], [-8.793, -1.122, 23.464]]}}, {"contact_face": "(10-10)", "contact_strains_percent": [3.0, -4.3], "area_angstrom2": 113.8, "formula": "Al35As77Ga40Lu56", "electron_barrier_eV": 0.82, "hole_barrier_eV": 0.92, "interface_energy_J_per_m2": -2.07, "rough_electron_barriers_at_the_semiconductors_upper_and_lower_faces_from_the_field_in_its_middle_eV": [1.12, 0.51], "depth_of_the_deepest_atom_whose_bonding_differs_from_the_bulks_angstrom": 3.8, "k_mesh": [4, 2, 1], "largest_force_eV_per_angstrom": 0.054, "relaxation_settled": true, "thickest_mixed_layer_angstrom": 6.2, "contact_atoms": 56, "contact_atoms_over_3.6_angstrom_from_the_semiconductors": 8, "structure_from_the_learned_potential": {"lattice_angstrom": [[4.015, 5.667, 0.0], [-12.044, 11.333, 0.0], [-0.433, 3.639, 42.792]], "species": ["Lu", "Lu", "Lu", "Lu", "Lu", "Lu", "As", "As", "As", "Ga", "As", "Lu", "Lu", "As", "Lu", "Ga", "Lu", "Lu", "Lu", "Lu", "Lu", "Al", "Lu", "Ga", "Ga", "Ga", "As", "As", "As", "Lu", "Al", "Al", "Al", "As", "As", "Lu", "Lu", "As", "Al", "As", "As", "As", "As", "Ga", "As", "Ga", "Ga", "Ga", "As", "Ga", "Al", "Al", "Al", "Al", "Al", "As", "As", "As", "As", "As", "Ga", "As", "Ga", "As", "Ga", "As", "Ga", "As", "Ga", "As", "Al", "Al", "Al", "Al", "Al", "As", "As", "As", "As", "As", "Ga", "As", "Ga", "As", "Ga", "As", "Ga", "As", "Ga", "As", "Al", "Al", "Al", "Al", "Al", "As", "As", "As", "As", "As", "Ga", "As", "Ga", "As", "Ga", "As", "Ga", "As", "Ga", "As", "Al", "Al", "Al", "Al", "Al", "As", "As", "As", "As", "As", "Ga", "As", "Ga", "As", "Ga", "As", "Ga", "As", "Ga", "As", "As", "As", "As", "As", "As", "Al", "Al", "Al", "Al", "Al", "Ga", "Ga", "Ga", "As", "Ga", "Ga", "As", "As", "As", "As", "Lu", "Al", "As", "As", "Lu", "As", "Al", "Lu", "Al", "Lu", "Lu", "Lu", "As", "As", "Al", "Lu", "Ga", "Lu", "As", "Lu", "Ga", "Ga", "Lu", "Al", "As", "Ga", "As", "Lu", "Lu", "Lu", "Lu", "Ga", "As", "As", "Lu", "Lu", "Lu", "Lu", "Lu", "Lu", "Lu", "Lu", "Lu", "Lu", "Lu", "Lu", "Lu", "Lu", "Lu", "Lu", "Lu", "Lu", "Lu", "Lu", "Lu", "Lu", "Lu", "Lu"], "cartesian_positions_angstrom": [[-8.817, 15.755, -18.895], [-10.86, 13.111, -18.71], [-6.335, 10.096, -18.806], [-1.682, 6.779, -18.339], [-4.387, 13.051, -18.654], [-3.932, 3.658, -17.697], [-6.714, 14.422, -17.792], [-1.149, 3.283, -17.237], [-3.912, 6.152, -16.825], [3.366, 6.338, -16.869], [-4.485, 10.865, -16.799], [0.795, 5.197, -16.718], [-9.162, 10.89, -16.82], [-7.232, 8.858, -16.473], [-3.226, 8.553, -15.825], [-0.486, 7.373, -15.514], [-6.367, 6.384, -15.622], [-5.637, 13.404, -15.477], [-2.167, 4.827, -14.86], [-8.386, 15.617, -14.956], [0.946, 2.103, -15.06], [2.057, 7.23, -14.717], [-6.012, 10.301, -14.256], [-8.361, 12.746, -14.733], [-1.117, 9.391, -14.171], [-9.695, 10.58, -14.05], [0.807, 4.622, -13.857], [-4.851, 7.596, -13.686], [-4.252, 12.567, -13.393], [0.061, 6.978, -12.432], [-2.81, 8.168, -12.403], [-9.608, 13.873, -12.546], [-5.764, 14.102, -12.075], [-3.381, 4.21, -12.315], [-7.777, 15.589, -12.162], [-2.128, 11.144, -12.289], [-0.757, 3.021, -12.072], [-8.029, 10.239, -12.098], [-6.377, 8.448, -11.845], [-4.404, 9.877, -11.622], [-1.901, 7.111, -10.223], [1.973, 6.973, -10.199], [-10.104, 12.933, -10.184], [-0.013, 5.204, -10.204], [-6.009, 12.857, -9.952], [-7.99, 16.97, -10.124], [-8.062, 11.525, -10.015], [-3.789, 5.543, -10.118], [-6.012, 6.938, -9.911], [-4.14, 11.342, -9.737], [-2.006, 2.703, -8.102], [-1.968, 8.452, -8.091], [-10.035, 14.194, -8.034], [-6.039, 14.242, -7.962], [-6.05, 8.519, -7.981], [-8.035, 15.624, -8.053], [-8.037, 9.972, -8.079], [-3.971, 4.196, -8.074], [-0.038, 4.19, -7.99], [-4.0, 9.819, -7.913], [-8.029, 11.333, -6.022], [-6.022, 12.756, -6.022], [-4.015, 5.667, -6.022], [-2.007, 7.089, -6.022], [-4.015, 11.333, -6.022], [-6.022, 7.089, -6.022], [4.015, 5.667, -6.022], [-10.037, 12.756, -6.022], [0.0, 5.667, -6.022], [2.007, 7.089, -6.022], [-6.022, 14.167, -4.015], [-2.007, 8.5, -4.015], [-6.022, 8.5, -4.015], [2.007, 2.833, -4.015], [-2.007, 2.833, -4.015], [-8.029, 9.911, -4.015], [-4.015, 4.245, -4.015], [-4.015, 9.911, -4.015], [-8.029, 15.578, -4.015], [0.0, 4.245, -4.015], [-8.029, 11.333, -2.007], [-6.022, 12.756, -2.007], [-4.015, 5.667, -2.007], [-2.007, 7.089, -2.007], [-4.015, 11.333, -2.007], [-6.022, 7.089, -2.007], [4.015, 5.667, -2.007], [-10.037, 12.756, -2.007], [0.0, 5.667, -2.007], [2.007, 7.089, -2.007], [-6.022, 14.167, 0.0], [-2.007, 8.5, 0.0], [-6.022, 8.5, 0.0], [2.007, 2.833, 0.0], [-2.007, 2.833, 0.0], [-8.029, 9.911, 0.0], [-4.015, 4.245, 0.0], [-4.015, 9.911, 0.0], [-8.029, 15.578, 0.0], [0.0, 4.245, 0.0], [-8.029, 11.333, 2.007], [-6.022, 12.756, 2.007], [-4.015, 5.667, 2.007], [-2.007, 7.089, 2.007], [-4.015, 11.333, 2.007], [-6.022, 7.089, 2.007], [4.015, 5.667, 2.007], [-10.037, 12.756, 2.007], [0.0, 5.667, 2.007], [2.007, 7.089, 2.007], [-6.022, 14.167, 4.015], [-2.007, 8.5, 4.015], [-6.022, 8.5, 4.015], [2.007, 2.833, 4.015], [-2.007, 2.833, 4.015], [-8.029, 9.911, 4.015], [-4.015, 4.245, 4.015], [-4.015, 9.911, 4.015], [-8.029, 15.578, 4.015], [0.0, 4.245, 4.015], [-8.029, 11.333, 6.022], [-6.022, 12.756, 6.022], [-4.015, 5.667, 6.022], [-2.007, 7.089, 6.022], [-4.015, 11.333, 6.022], [-6.022, 7.089, 6.022], [4.015, 5.667, 6.022], [-10.037, 12.756, 6.022], [0.0, 5.667, 6.022], [2.007, 7.089, 6.022], [-3.952, 9.935, 7.933], [-0.083, 4.205, 7.956], [-4.033, 4.21, 8.101], [-8.015, 9.939, 8.064], [-7.973, 15.514, 8.017], [-5.993, 8.591, 7.942], [-10.042, 14.218, 7.971], [-2.079, 2.765, 8.041], [-5.944, 14.062, 8.151], [-2.082, 8.364, 8.261], [-0.481, 5.773, 9.75], [-3.494, 6.248, 9.466], [-3.566, 11.403, 9.836], [-5.745, 7.343, 9.97], [-7.369, 10.969, 10.203], [3.04, 4.838, 10.138], [-5.667, 12.719, 10.245], [1.72, 7.042, 10.13], [-10.298, 13.86, 10.393], [-2.708, 9.311, 11.005], [-1.172, 7.258, 12.085], [-9.339, 11.974, 11.595], [-3.658, 5.967, 12.15], [-7.377, 16.112, 12.074], [-0.406, 1.719, 12.166], [-0.338, 4.538, 12.105], [-2.785, 3.662, 12.528], [-4.905, 8.502, 12.404], [-7.646, 10.05, 12.554], [-2.112, 10.821, 13.136], [-6.024, 13.754, 12.911], [-9.678, 14.893, 13.187], [-6.609, 11.456, 14.328], [-7.289, 7.652, 13.654], [-3.481, 5.137, 14.586], [-9.574, 11.612, 14.408], [-1.93, 7.346, 15.274], [-0.654, 4.549, 14.849], [0.198, 1.893, 14.906], [0.944, 7.839, 15.086], [-3.737, 9.33, 14.966], [-7.884, 13.597, 15.408], [-6.636, 9.264, 15.994], [-4.651, 7.114, 15.897], [1.84, 5.202, 15.538], [-1.563, 10.245, 16.118], [-5.755, 14.925, 15.76], [-4.319, 12.005, 15.973], [-7.892, 16.627, 16.911], [-10.16, 13.988, 17.023], [-2.788, 5.315, 17.382], [-0.552, 8.242, 17.69], [-5.821, 10.942, 18.158], [-7.867, 8.121, 18.322], [-3.522, 8.995, 18.014], [-8.735, 10.899, 18.033], [-1.333, 2.56, 18.053], [0.565, 5.568, 18.063], [-6.718, 13.642, 18.147], [-1.651, 11.992, 18.577], [-11.044, 12.345, 19.957], [-9.005, 15.205, 19.93], [-1.924, 6.718, 20.19], [-6.302, 9.242, 20.392], [-3.832, 3.843, 20.233], [-4.372, 12.053, 20.477], [-7.714, 12.247, 21.122], [-9.678, 9.442, 21.077], [1.718, 6.69, 21.039], [-3.084, 9.349, 21.464], [-0.375, 3.967, 20.979], [-5.066, 6.539, 21.798], [-10.071, 13.841, 22.748], [-8.08, 16.49, 22.905], [-0.627, 7.99, 22.981], [-5.425, 10.637, 23.45], [-2.641, 5.145, 23.315], [-7.499, 7.895, 23.507]]}, "structure_relaxed_in_r2scan": {"lattice_angstrom": [[4.015, 5.667, 0.0], [-12.044, 11.333, 0.0], [-0.428, 3.616, 42.939]], "species": ["Lu", "Lu", "Lu", "Lu", "Lu", "Lu", "As", "As", "As", "Ga", "As", "Lu", "Lu", "As", "Lu", "Ga", "Lu", "Lu", "Lu", "Lu", "Lu", "Al", "Lu", "Ga", "Ga", "Ga", "As", "As", "As", "Lu", "Al", "Al", "Al", "As", "As", "Lu", "Lu", "As", "Al", "As", "As", "As", "As", "Ga", "As", "Ga", "Ga", "Ga", "As", "Ga", "Al", "Al", "Al", "Al", "Al", "As", "As", "As", "As", "As", "Ga", "As", "Ga", "As", "Ga", "As", "Ga", "As", "Ga", "As", "Al", "Al", "Al", "Al", "Al", "As", "As", "As", "As", "As", "Ga", "As", "Ga", "As", "Ga", "As", "Ga", "As", "Ga", "As", "Al", "Al", "Al", "Al", "Al", "As", "As", "As", "As", "As", "Ga", "As", "Ga", "As", "Ga", "As", "Ga", "As", "Ga", "As", "Al", "Al", "Al", "Al", "Al", "As", "As", "As", "As", "As", "Ga", "As", "Ga", "As", "Ga", "As", "Ga", "As", "Ga", "As", "As", "As", "As", "As", "As", "Al", "Al", "Al", "Al", "Al", "Ga", "Ga", "Ga", "As", "Ga", "Ga", "As", "As", "As", "As", "Lu", "Al", "As", "As", "Lu", "As", "Al", "Lu", "Al", "Lu", "Lu", "Lu", "As", "As", "Al", "Lu", "Ga", "Lu", "As", "Lu", "Ga", "Ga", "Lu", "Al", "As", "Ga", "As", "Lu", "Lu", "Lu", "Lu", "Ga", "As", "As", "Lu", "Lu", "Lu", "Lu", "Lu", "Lu", "Lu", "Lu", "Lu", "Lu", "Lu", "Lu", "Lu", "Lu", "Lu", "Lu", "Lu", "Lu", "Lu", "Lu", "Lu", "Lu", "Lu", "Lu"], "cartesian_positions_angstrom": [[-8.903, 15.771, -18.946], [-10.948, 13.064, -18.749], [-6.419, 10.007, -18.757], [-1.648, 6.792, -18.332], [-4.496, 13.054, -18.584], [-3.965, 3.672, -17.476], [-6.85, 14.444, -17.663], [-1.161, 3.378, -17.151], [-3.935, 6.243, -16.807], [3.451, 6.176, -16.798], [-4.521, 10.835, -16.799], [0.855, 5.209, -16.659], [-9.271, 10.974, -16.79], [-7.401, 8.916, -16.391], [-3.244, 8.6, -15.753], [-0.582, 7.304, -15.52], [-6.435, 6.475, -15.648], [-5.721, 13.3, -15.436], [-2.104, 4.924, -14.798], [-8.368, 15.408, -14.968], [0.911, 2.092, -15.006], [1.979, 7.483, -14.989], [-6.156, 10.241, -14.203], [-8.401, 12.6, -14.487], [-1.012, 9.467, -14.276], [-9.663, 10.398, -14.051], [0.846, 4.598, -13.798], [-4.914, 7.613, -13.667], [-4.278, 12.424, -13.414], [0.121, 7.011, -12.515], [-2.751, 8.117, -12.501], [-9.608, 13.908, -12.491], [-5.831, 14.006, -12.17], [-3.365, 4.22, -12.302], [-7.762, 15.596, -12.139], [-2.063, 11.134, -12.288], [-0.758, 3.075, -12.03], [-8.036, 10.067, -12.005], [-6.272, 8.447, -11.71], [-4.31, 9.837, -11.599], [-1.887, 7.133, -10.233], [1.977, 6.993, -10.195], [-10.085, 12.919, -10.162], [-0.031, 5.276, -10.195], [-6.025, 12.838, -9.993], [-7.999, 16.987, -10.138], [-8.057, 11.478, -10.009], [-3.767, 5.555, -10.107], [-5.994, 6.911, -9.853], [-4.133, 11.353, -9.745], [-1.995, 2.722, -8.114], [-1.963, 8.457, -8.103], [-10.032, 14.199, -8.043], [-6.043, 14.224, -7.995], [-6.044, 8.53, -7.971], [-8.029, 15.635, -8.058], [-8.042, 9.96, -8.056], [-3.964, 4.207, -8.061], [-0.032, 4.217, -7.99], [-3.995, 9.828, -7.91], [-8.029, 11.333, -6.022], [-6.022, 12.756, -6.022], [-4.015, 5.667, -6.022], [-2.007, 7.089, -6.022], [-4.015, 11.333, -6.022], [-6.022, 7.089, -6.022], [4.015, 5.667, -6.022], [-10.037, 12.756, -6.022], [0.0, 5.667, -6.022], [2.007, 7.089, -6.022], [-6.022, 14.167, -4.015], [-2.007, 8.5, -4.015], [-6.022, 8.5, -4.015], [2.007, 2.833, -4.015], [-2.007, 2.833, -4.015], [-8.029, 9.911, -4.015], [-4.015, 4.245, -4.015], [-4.015, 9.911, -4.015], [-8.029, 15.578, -4.015], [0.0, 4.245, -4.015], [-8.029, 11.333, -2.007], [-6.022, 12.756, -2.007], [-4.015, 5.667, -2.007], [-2.007, 7.089, -2.007], [-4.015, 11.333, -2.007], [-6.022, 7.089, -2.007], [4.015, 5.667, -2.007], [-10.037, 12.756, -2.007], [0.0, 5.667, -2.007], [2.007, 7.089, -2.007], [-6.022, 14.167, 0.0], [-2.007, 8.5, 0.0], [-6.022, 8.5, 0.0], [2.007, 2.833, 0.0], [-2.007, 2.833, 0.0], [-8.029, 9.911, 0.0], [-4.015, 4.245, 0.0], [-4.015, 9.911, 0.0], [-8.029, 15.578, 0.0], [0.0, 4.245, 0.0], [-8.029, 11.333, 2.007], [-6.022, 12.756, 2.007], [-4.015, 5.667, 2.007], [-2.007, 7.089, 2.007], [-4.015, 11.333, 2.007], [-6.022, 7.089, 2.007], [4.015, 5.667, 2.007], [-10.037, 12.756, 2.007], [0.0, 5.667, 2.007], [2.007, 7.089, 2.007], [-6.022, 14.167, 4.015], [-2.007, 8.5, 4.015], [-6.022, 8.5, 4.015], [2.007, 2.833, 4.015], [-2.007, 2.833, 4.015], [-8.029, 9.911, 4.015], [-4.015, 4.245, 4.015], [-4.015, 9.911, 4.015], [-8.029, 15.578, 4.015], [0.0, 4.245, 4.015], [-8.029, 11.333, 6.022], [-6.022, 12.756, 6.022], [-4.015, 5.667, 6.022], [-2.007, 7.089, 6.022], [-4.015, 11.333, 6.022], [-6.022, 7.089, 6.022], [4.015, 5.667, 6.022], [-10.037, 12.756, 6.022], [0.0, 5.667, 6.022], [2.007, 7.089, 6.022], [-4.02, 9.937, 7.918], [-0.087, 4.24, 7.979], [-4.061, 4.166, 8.102], [-8.043, 9.965, 8.065], [-7.972, 15.499, 7.998], [-6.054, 8.583, 7.959], [-10.068, 14.24, 7.964], [-2.057, 2.766, 8.059], [-5.939, 14.06, 8.165], [-2.16, 8.364, 8.23], [-0.451, 5.797, 9.844], [-3.548, 6.365, 9.214], [-3.64, 11.37, 9.836], [-5.781, 7.25, 9.954], [-7.367, 10.959, 10.237], [3.158, 4.809, 10.178], [-5.668, 12.747, 10.28], [1.845, 6.975, 10.099], [-10.224, 13.892, 10.387], [-2.652, 9.273, 10.948], [-1.144, 7.26, 12.155], [-9.265, 12.043, 11.605], [-3.624, 5.998, 12.245], [-7.348, 16.132, 12.158], [-0.296, 1.748, 12.092], [-0.248, 4.546, 12.234], [-2.671, 3.706, 12.557], [-4.937, 8.557, 12.256], [-7.633, 10.049, 12.58], [-2.101, 10.87, 13.024], [-5.935, 13.81, 12.967], [-9.649, 14.911, 13.29], [-6.486, 11.469, 14.286], [-7.131, 7.68, 13.749], [-3.472, 5.145, 14.608], [-9.451, 11.605, 14.414], [-1.93, 7.254, 15.345], [-0.642, 4.473, 14.955], [0.266, 1.838, 14.904], [0.899, 7.859, 15.118], [-3.723, 9.327, 14.91], [-7.852, 13.623, 15.505], [-6.598, 9.322, 16.027], [-4.683, 7.115, 15.986], [1.806, 5.261, 15.679], [-1.569, 10.278, 16.103], [-5.679, 14.941, 15.832], [-4.238, 12.019, 15.992], [-7.831, 16.572, 16.906], [-10.155, 13.987, 17.03], [-2.836, 5.169, 17.422], [-0.633, 8.198, 17.739], [-5.719, 10.934, 18.161], [-7.803, 8.135, 18.337], [-3.519, 9.042, 17.933], [-8.719, 10.916, 18.149], [-1.351, 2.43, 18.107], [0.433, 5.499, 18.154], [-6.662, 13.617, 18.213], [-1.642, 11.969, 18.676], [-11.066, 12.348, 20.054], [-9.002, 15.125, 20.004], [-2.062, 6.8, 20.172], [-6.346, 9.288, 20.427], [-3.82, 3.801, 20.37], [-4.466, 12.178, 20.566], [-7.796, 12.262, 21.271], [-9.776, 9.471, 21.241], [1.757, 6.613, 21.129], [-3.02, 9.542, 21.456], [-0.486, 3.992, 21.1], [-5.036, 6.674, 21.985], [-10.142, 13.85, 22.927], [-8.124, 16.451, 23.116], [-0.699, 7.926, 23.073], [-5.395, 10.508, 23.526], [-2.731, 5.132, 23.514], [-7.583, 7.859, 23.635]]}}], "notes_on_the_results": {"notes": ["in cell 2 the two interfaces together are rich in the semiconductor's anions, as the search could choose among a face's endings and add atoms; a real contact with fewer to draw on could have another barrier", "in all of its cells the two crystals have mixed, so the interface isn't abrupt: the barrier there is that of the mixed layer found, and not of the contact's own crystal and face, and the interface energy includes the heat of that reaction, as far as this thin cell and short search let it go", "the search could add or remove atoms at the chemical potentials given, as if from a reservoir, and the interface energy includes what that gained; had the two crystals been their only source, with pure elements left over or the alloy's proportions shifted, the same cells would give −2.17 J/m², or less if those elements reacted in turn"]}, "run_times": ["structure search with the learned potential PET-MAD, 5 runs (201 to 210 atoms): 862 to 975 s each on 16 vCPUs (AMD EPYC).", "r²SCAN relaxation in our DFT code, 4 runs (208 to 210 atoms): 2,549 to 3,469 s each on 60 vCPUs (AMD EPYC, Intel Xeon).", "r²SCAN single point in our DFT code, 4 runs (208 to 210 atoms): 626 to 1,995 s each on 60 vCPUs (AMD EPYC, Intel Xeon)."]}